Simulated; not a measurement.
{"formula": "Li2BaMg(PO4)2", "space_group": "P-3", "property": "effective masses", "method": {"name": "r²SCAN without spin–orbit coupling or phonons, as the bare bands' conductivity masses, averaged over each edge's carriers at 300 K", "program": "The DFT code and BoltzTraP2 26.3.1", "known_error": "We have no test on bands as narrow as its holes', whose masses depend strongly on the functional, and whose real carriers often hop as small polarons, while in our tests the electrons' masses of 12 semiconductors were 8% off HSE06's."}, "notes": ["A carrier's mass is the harmonic mean over directions.", "The distance to the next band is the least at one k-point, among the states within 0.1 eV of the edge.", "The remaining notes are on the crystal's structure and ground state.", "The gap in r²SCAN is typically 20 to 30% too narrow, by our tests."], "structure": {"cell": {"a": 5.04, "c": 7.069}, "sites": [["Li", "2d", "1/3", "2/3", 0.2608], ["Ba", "1a", 0, 0, 0], ["Mg", "1b", 0, 0, 0.5], ["P", "2d", "1/3", "2/3", 0.7495], ["O", "2d", "1/3", "2/3", 0.9671], ["O", "6g", 0.0615, 0.3599, 0.6795]], "relaxed_in": "r²SCAN", "starting_structure": "a calculated one from the Materials Project"}, "values": {"electron_mass_mₑ": 0.5, "electron_density_of_states_mass_mₑ": 0.5, "effective_density_of_conduction_states_at_300_K_per_cm3": 8.7e+18, "conduction_bottom_at": "Γ", "distance_to_the_next_conduction_band_eV": 1.28, "hole_mass_mₑ": 4.5, "hole_masses_by_direction_mₑ": {"in the ab plane": 3.7, "along c": 8.3}, "hole_density_of_states_mass_mₑ": 9.3, "effective_density_of_valence_states_at_300_K_per_cm3": 7.1e+20, "valence_top_at": "A", "distance_to_the_next_valence_band_eV": 0.0}, "ground_state": {"method": "r²SCAN", "program": "dft", "energy_above_hull_meV_per_atom": 0, "magnetic_order": "none"}, "notes_on_the_results": {"notes": ["Two bands meet at the valence top."]}, "run_times": {"this_property": ["r²SCAN single point with band energies, 2 runs (14 atoms, 72 k-points): 8 s (bands at 1 k-point) and 16 s (bands at 68 k-points) on 4 vCPUs (AMD EPYC).", "r²SCAN single point with band energies, 4 runs (14 atoms, 72 k-points): from 8 s to 14 s (both of those: bands at 320 k-points) on 16 vCPUs (AMD EPYC), summing to 42 s.", "BoltzTraP2, band interpolation and Boltzmann transport (14 atoms, 5 bands, 493 irreducible k-points): 9 s on 4 vCPUs (AMD EPYC).", "Together these used 13 vCPU-minutes."]}}